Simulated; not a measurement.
{"formula": "ZnSiN2", "space_group": "Pna2_1", "property": "an insulator's gap by self-consistent GW, the same whatever the starting functional", "method": {"name": "QSGW, starting from the crystal as relaxed in r²SCAN", "program": "VASP 6.6.1; our DFT code", "as_run": ["QSGW, by VASP on top of our DFT code's G₀W₀, on the structure that r²SCAN relaxed in our DFT code, without spin–orbit coupling or phonons. Starting from HSE06, the levels and orbitals are iterated in both G and the screening."], "by_quantity": ["band gap, least direct gap: QSGW"], "in_general": "Quasiparticle self-consistent GW iterates the levels and orbitals until they reproduce themselves, so it doesn't depend on the starting functional. Its screening lacks the attraction between electrons and holes and is too weak, so its gaps were 0.55 eV wider than measured ones on average over 154 crystals (Großmann and colleagues, 2025). Spin–orbit coupling and phonons, which both narrow gaps, are left out. Our DFT code calculates the first step and VASP the further cycles. Our own scripts extrapolate the first step in plane waves and k-points, add the cycles' change, corrected for their coarse mesh, and interpolate onto denser bands.", "caveats": ["Those differ slightly, which adds to the error of any difference between the runs, and can by itself fail a check."]}, "notes": ["QSGW, by VASP on top of our DFT code's G₀W₀, on the structure that r²SCAN relaxed in our DFT code, without spin–orbit coupling or phonons. Starting from HSE06, the levels and orbitals are iterated in both G and the screening."], "values": {"band_gap_by_QSGW_in_eV": 6.02, "least_direct_gap_by_QSGW_in_eV": 6.36}, "structure": {"cell": {"a": 5.235, "b": 6.254, "c": 5.022}, "sites": [["Zn", "4a", 0.0836, 0.1245, 0], ["Si", "4a", 0.0727, 0.6251, 0.001], ["N", "4a", 0.0555, 0.5988, 0.3469], ["N", "4a", 0.1077, 0.1519, 0.4055]], "relaxed_in": "r²SCAN", "starting_structure": "a calculated one from the Materials Project"}, "notes_on_the_results": {"notes": ["Band gap by QSGW: 6.02 eV, indirect, from the zone-boundary point k = (0, 0.5, 0.5) to Γ. The least direct gap is 6.36 eV, at Γ. Here k is in the reciprocal axes of the conventional cell.", "Between the two edge states HSE06 gives a gap of 4.85 eV, one step of GW from it gives 5.56 and QSGW gives 6.02."], "on_the_method": {"caveats": ["The numerical error is about ±0.10 eV, its largest part from the cycles' basis."], "uncertainty_of_the_calculation": {"band gap": "0.1 eV"}}}, "run_times": {"this_calculation": ["Our DFT code, G₀W₀@HSE06 quasiparticle energies with their ground state (16 atoms, 16 k-points, 425 bands, 100 eV screening cutoff): 51 s on 4 vCPUs (AMD EPYC).", "Our DFT code, G₀W₀@HSE06 quasiparticle energies with their ground state (16 atoms, 32 k-points, 425 bands, 100 eV screening cutoff): 42 s on 16 vCPUs (Intel Xeon).", "Our DFT code, G₀W₀@r²SCAN quasiparticle energies with their ground state (16 atoms, 4 k-points, 425 bands, 100 eV screening cutoff): 9 s on 4 vCPUs (AMD EPYC).", "Our DFT code, G₀W₀@r²SCAN quasiparticle energies with their ground state, 3 runs (16 atoms, 4 k-points): from 47 s (470 bands, 105 eV screening cutoff) to 12 min (1,633 bands, 260 eV screening cutoff) on 4 vCPUs (AMD EPYC), summing to 15 min.", "Our DFT code, r²SCAN single point with band energies (16 atoms, 72 k-points, bands at 7 k-points): 11 s on 4 vCPUs (AMD EPYC)."]}}